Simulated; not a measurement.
{"formula": "MgAu2F8", "space_group": "P2_1/c", "property": "effective masses", "method": {"name": "r²SCAN without spin–orbit coupling or phonons, as the bare bands' conductivity masses, averaged over each edge's carriers at 300 K", "program": "The DFT code and BoltzTraP2 26.3.1"}, "notes": ["A carrier's mass is the harmonic mean over directions.", "The distance to the next band is the least at one k-point, among the states within 0.1 eV of the edge.", "Spin–orbit coupling on its heavy atoms can change the masses markedly.", "Spin–orbit coupling splits a degenerate valence top, and can make the holes' density-of-states mass lighter.", "Values are capped at 50 mₑ. A heavier mass is only rough, and the interpolation's noise can make it far too light.", "Coordinates of k are in the reciprocal axes of the conventional cell.", "The remaining notes are on the crystal's structure and ground state.", "In our tests on compounds of Rh, Ir, Pd, Pt or Au with oxygen or a halogen, the gap in r²SCAN was typically 30 to 50% narrower than HSE06's, which may itself be too wide.", "With spin–orbit coupling a gap in r²SCAN is usually too narrow, so it needn't be nearer the real one than the gap without."], "caution": "Some of these results are doubtful; see the notes after them.", "values": {"electron_mass_mₑ": 2.1, "electron_masses_by_direction_mₑ": {"at 29° from [101]": 0.98, "at 8° from [10−1]": 2.4, "along b": "over 50"}, "electron_density_of_states_mass_mₑ": 7.1, "effective_density_of_conduction_states_at_300_K_per_cm3": 4.7e+20, "conduction_bottom_at": "zone-boundary point k = (0.5, 0, 0)", "distance_to_the_next_conduction_band_eV": 0.0, "hole_mass_mₑ": 4.7, "hole_masses_by_direction_mₑ": {"along b": 1.6, "at 7° from c": 49, "at 7° from the normal to the bc plane": "over 50"}, "hole_density_of_states_mass_mₑ": 18, "effective_density_of_valence_states_at_300_K_per_cm3": 1.9e+21, "valence_top_at": "zone-boundary point k = (0, 0.5, 0.5)", "distance_to_the_next_valence_band_eV": 0.0}, "structure": {"cell": {"a": 5.494, "b": 5.543, "c": 10.694, "beta": 109.55}, "sites": [["Mg", "2a", 0, 0, 0], ["Au", "4e", 0.3715, 0.206, 0.3363], ["F", "4e", 0.0739, 0.0986, 0.19], ["F", "4e", 0.1671, 0.2109, 0.4553], ["F", "4e", 0.3251, 0.6866, 0.521], ["F", "4e", 0.4287, 0.6974, 0.2788]], "relaxed_in": "r²SCAN", "starting_structure": "a measured one from the Crystallography Open Database"}, "ground_state": {"method": "r²SCAN", "program": "dft", "energy_above_hull_meV_per_atom": 0, "magnetic_order": "none"}, "notes_on_the_results": {"notes": ["Electrons, whose edge lies at the zone-boundary point k = (0.5, 0, 0): 0.98 mₑ at 29° from [101], 2.43 at 8° from [10−1] and 840 along b, with a harmonic mean of 2.09. Their density-of-states mass, with all bands and valleys, is 7.05 mₑ. At the edge's own wavevector, the next band lies 0.01 eV higher. Among the states within 0.1 eV of the edge, that vertical distance falls to zero.", "Holes, whose edge lies at the zone-boundary point k = (0, 0.5, 0.5): 1.64 mₑ along b, 49.2 at 7° from c and 120 at 7° from the normal to the bc plane, with a harmonic mean of 4.70. Their density-of-states mass, with all bands and valleys, is 17.7 mₑ. Two bands meet at the edge.", "HSE06 puts the valence top near k = (0.23, 0.5, −0.42), so the holes' masses may differ from these.", "The remaining notes are on the crystal's structure and ground state.", "Learned potentials relaxed some other structures of this formula and put them higher, and DFT didn't calculate them, so one may still be lower."], "on_the_method": {"known_error": "We have no test on bands as narrow as its holes', whose masses depend strongly on the functional, and whose real carriers often hop as small polarons."}}, "run_times": {"this_property": ["r²SCAN single point with band energies, 5 runs (22 atoms, 36 k-points): from 8 s (bands at 57 k-points) to 24 s (bands at 320 k-points) on 16 vCPUs (AMD EPYC), summing to 92 s.", "r²SCAN single point with band energies (22 atoms, 36 k-points, bands at 1 k-point): 11 s on 4 vCPUs (AMD EPYC).", "BoltzTraP2, band interpolation and Boltzmann transport (22 atoms, 12 bands, 558 irreducible k-points): 8 s on 4 vCPUs (AMD EPYC).", "Together these used 26 vCPU-minutes."]}}